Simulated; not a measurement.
{"formula": "BaMnO3", "space_group": "P6_3/mmc", "property": "Bader charges", "method": {"name": "r²SCAN+U (U = 1.7 eV on Mn), with Bader's analysis of the density", "program": "our DFT code", "known_error": "In our tests on over 100 crystals, our DFT code's and VASP's mean charges of an element differed by 0.01 e in the median, and by about 0.3 e at most, in perchlorates, where our DFT code's match a calculation with all the electrons."}, "notes": ["Sites are numbered by element in the order of the structure's list, and are given only where an element's atoms differ by 0.05 e or more.", "A Bader charge is not an oxidation state: in a salt it's usually smaller, and in an alloy it also counts how the atoms share the space.", "Our own script averages the atoms' charges, and gives any maximum of the density on a bond between two like atoms of a non-metal or metalloid to those atoms.", "The remaining notes are on the crystal's structure and ground state.", "In our tests on oxides, the gap in r²SCAN with a U missed measured ones by 0.5 eV on average, and was about as often too wide as too narrow.", "r²SCAN+U can choose the wrong magnetic order, or give one to a crystal that really has none."], "values": {"mean_charges_e": {"Ba": 1.61, "Mn": 1.96, "O": -1.19}, "charges_of_unlike_sites_e": {"O1": -1.26, "O2": -1.12}, "mean_basin_volumes_Å3": {"Ba": 21.1, "Mn": 6.7, "O": 12.0}}, "structure": {"cell": {"a": 5.647, "c": 9.227}, "sites": [["Ba", "2a", 0, 0, 0], ["Ba", "2c", "1/3", "2/3", 0.25], ["Mn", "4f", "1/3", "2/3", 0.6124], ["O", "6g", 0.5, 0, 0], ["O", "6h", 0.8118, 0.6236, 0.25]], "relaxed_in": "r²SCAN+U (U = 1.7 eV on Mn)", "starting_structure": "a calculated one from the Materials Project"}, "ground_state": {"method": "r²SCAN+U", "program": "our DFT code", "energy_above_hull_meV_per_atom": 10, "magnetic_order": "antiferromagnetic"}, "notes_on_the_results": {"notes": ["The remaining notes are on the crystal's structure and ground state.", "The crystal lies 10 meV per atom above another structure of this formula, a measured one (COD 4002228) in space group P6_3/mmc too but with its atoms arranged differently."]}, "run_times": {"this_property": ["Our DFT code, r²SCAN+U single point with Bader charges (20 atoms, 196 k-points, spin-polarised): 26 s on 16 vCPUs (AMD EPYC)."]}}